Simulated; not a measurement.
{"formula": "CaFe(NO)(CN)5·4H2O", "space_group": "P-1", "property": "band gap under pressure", "method": {"name": "r²SCAN+rVV10, from cells of slightly less and more volume with the shape and atoms relaxed, at 0 K", "program": "dft", "known_error": "In our tests of r²SCAN on nine mostly stiff crystals without moments, the gap's dE/d ln V was on average 1.0 eV from the measured one and its dE/dP 7 meV per GPa, though a soft crystal's error per GPa can be many times that."}, "notes": ["Its molecules, chains or layers are only weakly bound to one another, so the modulus, and any slope per GPa, is rough.", "The remaining notes are on the crystal's structure and ground state.", "The gap in r²SCAN+rVV10 is typically 20 to 30% too narrow, by our tests."], "caution": "Some of these results are doubtful; see the notes after them.", "structure": {"cell": {"a": 7.566, "b": 8.879, "c": 9.907, "alpha": 77.96, "beta": 68.12, "gamma": 78.92}, "sites": [["Ca", "2i", 0.0652, 0.2549, 0.2322], ["Fe", "2i", 0.3825, 0.2081, 0.6628], ["C", "2i", 0.1738, 0.3721, 0.6884], ["C", "2i", 0.2199, 0.0602, 0.6803], ["C", "2i", 0.2846, 0.1647, 0.8725], ["C", "2i", 0.4204, 0.9556, 0.3184], ["C", "2i", 0.4711, 0.6575, 0.3077], ["O", "2i", 0.0314, 0.7568, 0.5096], ["O", "2i", 0.1389, 0.6368, 0.9045], ["O", "2i", 0.3034, 0.7878, 0.0308], ["O", "2i", 0.3379, 0.3868, 0.1012], ["O", "2i", 0.4796, 0.7329, 0.6424], ["N", "2i", 0.0526, 0.4758, 0.709], ["N", "2i", 0.121, 0.9683, 0.6958], ["N", "2i", 0.2247, 0.1367, -0.0002], ["N", "2i", 0.301, 0.0527, 0.3013], ["N", "2i", 0.3793, 0.5831, 0.2828], ["N", "2i", 0.4644, 0.2433, 0.4813], ["H", "2i", 0.0175, 0.8495, 0.4412], ["H", "2i", 0.104, 0.6762, 0.4512], ["H", "2i", 0.1806, 0.6973, 0.957], ["H", "2i", 0.1888, 0.5306, 0.93], ["H", "2i", 0.2804, 0.9, 0.0269], ["H", "2i", 0.2882, 0.7442, 0.1322], ["H", "2i", 0.3597, 0.4538, 0.1586], ["H", "2i", 0.4592, 0.3214, 0.0612]], "relaxed_in": "r²SCAN+rVV10", "starting_structure": "a measured one from the Crystallography Open Database"}, "values": {"gap_slope_with_pressure_meV_per_GPa": 24.6, "gap_slope_with_log_volume_eV": -0.46, "least_direct_gap_slope_with_log_volume_eV": -0.48, "hydrostatic_bulk_modulus_GPa": 18.9}, "ground_state": {"method": "r²SCAN+rVV10", "program": "dft", "energy_above_hull_meV_per_atom": 318, "band_gap_eV": 2.7, "magnetic_order": "none"}, "notes_on_the_results": {"notes": ["With 2% less and more volume (steps of 0.02 in ln V), and the shape and atoms relaxed, the pressure changes by +0.40 and −0.36 GPa, which is a bulk modulus of 18.9 GPa. Each 1% of volume changes a by 0.37%, b by 0.13% and c by 0.51%, and the angles too.", "The r²SCAN+rVV10 gap changes by +9 meV when squeezed and by −10 meV when stretched, so dE/d ln V is −0.46 eV and dE/dP is 24.6 meV per GPa.", "The gap stays direct, so the least direct gap has nearly the same slope.", "A slope of under 1 eV in the volume is within the method's error, so even its sign is unsure.", "The remaining notes are on the crystal's structure and ground state.", "Its volume ends 7% smaller than in the measured structure from which it began. The calculation leaves out thermal and zero-point expansion."]}, "run_times": {"this_property": ["r²SCAN+rVV10 relaxation in a fixed cell, 11 runs (52 atoms, 80 k-points): from 51 s (4 steps) to 98 s (8 steps) on 16 vCPUs (AMD EPYC), summing to 12 min.", "r²SCAN+rVV10 single point with band energies, 3 runs (52 atoms, 18 k-points, bands at 65 k-points): 24 to 29 s each on 16 vCPUs (AMD EPYC), summing to 79 s.", "Together these used 3.6 vCPU-hours."]}}